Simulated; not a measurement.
{"formula": "Pt7Cu", "space_group": "Fm-3m", "property": "shifts of the vibrations at Γ with pressure", "method": {"name": "harmonic modes at Γ, from force constants by perturbation theory in r²SCAN, in cells with 2% less and more volume, with the shape and atoms relaxed", "program": "The DFT code, with our own scripts for the modes and their slopes", "known_error": "In our only test on a metal, Sb, the slope was nearly twice the measured one, while in 14 insulators without moments, half of 62 measured slopes, all under 10 cm⁻¹ per GPa, were met within 0.4."}, "notes": ["A Grüneisen parameter is −d ln ν/d ln V, and a slope is that times the frequency over the bulk modulus, both at zero pressure and 0 K.", "In our tests, two codes' Grüneisen parameters differed by up to 0.15 for lines above 170 cm⁻¹, and mostly by up to 0.4 for those from 90 to 150, and none under 90 was compared. For a line near 90 cm⁻¹ that pressure softens fast, they were −5.9 and −4.4.", "The k-points can move a metal's low modes far: in our tests a denser mesh raised one by half in one metal, and made a large imaginary one real in another.", "The values leave out spin–orbit coupling."], "caution": "Some of these results are doubtful; see the notes after them.", "structure": {"cell": {"a": 7.806}, "sites": [["Pt", "4a", 0, 0, 0], ["Pt", "24d", 0, 0.25, 0.25], ["Cu", "4b", 0.5, 0.5, 0.5]], "relaxed_in": "r²SCAN", "starting_structure": "a measured one from the Crystallography Open Database"}, "values": {"highest_mode_slope_cm-1_per_GPa": 2.1, "highest_mode_gruneisen_parameter": 2.63, "least_gruneisen_parameter_of_modes_from_50_cm-1": 1.7, "modes": [{"frequency_cm-1": 84, "symmetry": "T2u", "allowed_in": "neither Raman nor infrared", "gruneisen_parameter": 1.7, "slope_cm-1_per_GPa": 0.5, "kinetic_energy_and_motion": "Pt 100%"}, {"frequency_cm-1": 100, "symmetry": "T1u", "allowed_in": "infrared", "gruneisen_parameter": 2.5, "slope_cm-1_per_GPa": 1.0, "kinetic_energy_and_motion": "Pt 77%, Cu 23%"}, {"frequency_cm-1": 103, "symmetry": "Eu", "allowed_in": "neither Raman nor infrared", "gruneisen_parameter": 2.2, "slope_cm-1_per_GPa": 0.9, "kinetic_energy_and_motion": "Pt 100%"}, {"frequency_cm-1": 121, "symmetry": "T2u", "allowed_in": "neither Raman nor infrared", "gruneisen_parameter": 2.7, "slope_cm-1_per_GPa": 1.2, "kinetic_energy_and_motion": "Pt 100%"}, {"frequency_cm-1": 138, "symmetry": "T1u", "allowed_in": "infrared", "gruneisen_parameter": 2.8, "slope_cm-1_per_GPa": 1.5, "kinetic_energy_and_motion": "Pt 60%, Cu 40%"}, {"frequency_cm-1": 190, "symmetry": "T1u", "allowed_in": "infrared", "gruneisen_parameter": 2.79, "slope_cm-1_per_GPa": 2.0, "kinetic_energy_and_motion": "Pt 67%, Cu 33%"}, {"frequency_cm-1": 198, "symmetry": "T1u", "allowed_in": "infrared", "gruneisen_parameter": 2.68, "slope_cm-1_per_GPa": 2.0, "kinetic_energy_and_motion": "Pt 100%"}, {"frequency_cm-1": 206, "symmetry": "A2u", "allowed_in": "neither Raman nor infrared", "gruneisen_parameter": 2.63, "slope_cm-1_per_GPa": 2.1, "kinetic_energy_and_motion": "Pt 100%"}], "bulk_modulus_GPa": 260}, "ground_state": {"method": "r²SCAN", "program": "dft", "energy_above_hull_meV_per_atom": 0, "magnetic_order": "none"}, "notes_on_the_results": {"notes": ["If it's really a metal, free electrons largely hide the infrared lines.", "A separate calculation of its harmonic spectrum, by frozen waves, found no imaginary mode at its own wavevectors."]}, "run_times": {"this_property": ["r²SCAN relaxation in a fixed cell, 3 runs (8 atoms, 9×9×9 k-mesh, 1 step): 24 to 31 s each on 4 vCPUs (Intel Xeon), summing to 84 s.", "r²SCAN DFPT Γ-point phonons with their ground state, 3 runs (8 atoms, 9×9×9 k-mesh): 9.8 to 15 min each on 16 vCPUs (AMD EPYC), summing to 38 min.", "Together these used 10 vCPU-hours."]}}